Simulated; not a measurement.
{"material": "monolayer ZrS₂ on Ni(100)", "family": "contacts to monolayer semiconductors", "design": {"channel": "ZrS2", "contact": "Ni", "face": "(100)"}, "method": "r²SCAN+rVV10 with PAW at 420 eV and 0.1 eV of Gaussian smearing relaxes one sheet on a slab at least 6.5 Å thick, from a structure that the learned potential PET-MAD has chosen and relaxed. A metal's values are the mean of two thicknesses. The free sheet's band edges are HSE06's, with spin–orbit shifts from r²SCAN in VASP.", "check_against_measurements": {"summary": "Against published spectra of 18 monolayers on clean conductors (such as those of Bruix et al.), hole barriers were 0.20 eV off (root mean square, and 0.64 at worst), and the change from one channel to another 0.13 eV off, while three monolayer transistors' electron barriers (Xing et al. and Liu et al.) were 0.16 to 0.63 eV under the calculated ones. The change from one contact to another is much less sure: in those spectra it was 0.23 eV off, no better than predicting no change (0.20), and in devices, mostly of thicker flakes that were calculated as one sheet, it was 0.34 eV off against 0.42, a gain that rests on one laboratory's series, with only 5 of 14 large calculated changes measured at half their size or more. One more measured contact gave no result, as its relaxation didn't settle. A later comparison, with one spectrum each of MoSSe, WSSe, PtTe₂, phosphorene, arsenene and PbI₂ (such as that of Sakano et al.), was worse: their hole barriers were 0.38 eV off (0.73 for phosphorene), and a change of channel 0.41 eV, against 0.73 for predicting none. Beyond those, only the dichalcogenides of Mo and W, PtSe₂, InSe and GaSe were compared. The other properties, the metallic compounds and most of the other contacts weren't.", "properties": {"electron barrier": {"bar": "missed, with an error of 0.23 eV in a change of contact in spectra, against 0.20 for predicting no change, though it met the bar in devices and, over all the spectra, for a change of channel", "least_change_taken_as_resolved": "0.45 eV"}, "hole barrier": {"bar": "missed, with an error of 0.23 eV in a change of contact in spectra, against 0.20 for predicting no change, though it met the bar in devices and, over all the spectra, for a change of channel", "least_change_taken_as_resolved": "0.45 eV"}}, "failed": {"a barrier's change between two contacts, against spectra": "an error in a change of 0.23 eV, against a bar of 0.40 and 0.20 for predicting no change, though it beat that against devices"}}, "no_result": "The electrons did not reach self-consistency.", "run_times": ["starting structure from the learned potential PET-MAD, 2 runs (99 to 114 atoms): 71 to 77 s each on 16 vCPUs (AMD EPYC, Intel Xeon).", "r²SCAN+rVV10 relaxation in our DFT code, 2 runs (99 to 114 atoms): 1,636 to 1,850 s each on 60 vCPUs (AMD EPYC).", "r²SCAN+rVV10 single point in our DFT code, 2 runs (99 to 114 atoms): 1,519 to 1,843 s each on 60 vCPUs (AMD EPYC).", "a step, with no result, 2 runs: 2,335 to 3,852 s each on 60 vCPUs (AMD EPYC)."]}